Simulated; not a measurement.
{"formula": "Ta3WS8", "space_group": "Imm2", "property": "plasma frequency and Fermi velocity", "method": {"name": "r²SCAN+rVV10", "program": "The DFT code and BoltzTraP2 26.3.1", "known_error": "In our tests on 28 metals, its plasma frequencies missed the measured ones by 13% in the median and were mostly too high, most of all in the magnets Fe and FeSn, at 1.7 and 2.6 times the measured."}, "notes": ["BoltzTraP2 interpolated the bands from 1006 irreducible k-points. The sums over the Fermi surface are at 300 K, without spin–orbit coupling. The plasma frequency is Drude's, unscreened. All electrons are taken to have one mean free path λ, which isn't calculated. Correlations that make electrons heavier are left out.", "These are the figures of the magnetic order that is given, and can change much with that order.", "The remaining notes are on the crystal's structure and ground state.", "The magnetic orders were compared without spin–orbit coupling, which is strong on Ta, and can change which is lowest.", "r²SCAN+rVV10 can give a metal moments that are too large, or that the real one lacks, and can choose the wrong order."], "caution": "Some of these results are doubtful; see the notes after them.", "structure": {"cell": {"a": 3.291, "b": 24.381, "c": 5.705}, "sites": [["Ta", "2a", 0, 0, 0], ["Ta", "4d", 0, 0.2499, 0.0033], ["W", "2b", 0, 0.5, 0.008], ["S", "4d", 0, 0.0622, 0.3424], ["S", "4d", 0, 0.1858, 0.6714], ["S", "4d", 0, 0.3143, 0.6717], ["S", "4d", 0, 0.4365, 0.3342]], "relaxed_in": "r²SCAN+rVV10", "starting_structure": "a calculated one from the Materials Project"}, "values": {"plasma_frequency_eV": 1.44, "rms_fermi_velocity_1e5_m_per_s": 2.84, "resistivity_times_mean_free_path_1e-16_ohm_m2": 71.3, "lowest_plasma_frequency_eV": 0.17, "highest_plasma_frequency_eV": 1.95, "resistivity_times_mean_free_path_along_best_axis_1e-16_ohm_m2": 38.5, "resistivity_times_mean_free_path_along_worst_axis_1e-16_ohm_m2": null}, "ground_state": {"method": "r²SCAN+rVV10", "program": "dft", "energy_above_hull_meV_per_atom": 7, "magnetic_order": "antiferromagnetic"}, "notes_on_the_results": {"notes": ["The plasma frequency is 1.95 eV along c, 1.55 along a and 0.17 along b, with a root mean square of 1.44. On their own k-mesh, these sums have 0.19 states per eV and atom at the Fermi level.", "The resistivity times λ is 38.5 × 10⁻¹⁶ Ω m² along c, 63.7 along a and 3000 along b, with a harmonic mean of 71.3. A product of over 999 isn't given as a value, since it is only rough, and the k-mesh's noise can make it far too low.", "A plasma frequency under 0.2 eV may be mostly the k-mesh's noise.", "The remaining notes are on the crystal's structure and ground state.", "Spin–orbit coupling takes the ground state's density of states at the Fermi level from 0.21 to 0.26 per eV per atom."]}, "run_times": {"this_property": ["r²SCAN+rVV10 single point with band energies, 3 runs (24 atoms, 324 k-points, spin-polarised): from 2.3 min (bands at 56 k-points) to 4.7 min (bands at 320 k-points) on 16 vCPUs (AMD EPYC), summing to 9.8 min.", "BoltzTraP2, band interpolation and Boltzmann transport, 4 runs (24 atoms, 16 bands): from 3 s (138 irreducible k-points) to 8 s (1,006 irreducible k-points) on 4 vCPUs (AMD EPYC), summing to 23 s.", "r²SCAN+rVV10 single point with band energies, 6 runs (24 atoms, 324 k-points, spin-polarised): from 3.2 min (bands at 335 k-points) to 5.5 min (bands at 320 k-points) on 16 vCPUs (AMD EPYC), summing to 25 min.", "Together these used 9.4 vCPU-hours."]}}